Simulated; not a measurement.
{"series": "Permittivity and gap: perovskite AZrO₃ with 1 Ce for Zr in 8 formula units, stress-free", "what_changes": "A", "about": "These values are gathered from the members' own records, and the series may have further members that aren't given here. A pair of members is compared in the methods that have both. The methods disagree on it if two put it in opposite orders, each by more than any stated margin, and it's otherwise too close to tell if one is within that margin. Signs are counted likewise. A percentage is null where the mean size is within the margin. Agreement between methods doesn't show that they're right.", "quantities": [{"quantity": "1000 over the mean static permittivity", "methods_and_checks": ["DFT in VASP at 0 K, in small ordered cells, from structures that the learned potential PET-MAD proposed. Each functional has its own relaxations. A ferroelectric cell's permittivity is that of one frozen domain. So a dopant or strain that makes it more polar can lower it here, and yet raise it at room temperature, by bringing the Curie point nearer. No such permittivity has a check against measurements. Of the checks against measurements that bear on such cells, r²SCAN+rVV10 passed 2 and missed 1, as the members' records say. It missed the check of changes with doping and alloying. A doped cell is one arrangement in one shape of cell, either of which can decide the sign of a change."], "members": [{"member": "Ba", "r²SCAN+rVV10": 20.9, "PBEsol": 17.5, "LDA": 19.5}, {"member": "Sr", "r²SCAN+rVV10": 28.3, "PBEsol": 26.4, "LDA": 29.7}], "agreement": {"margin": 0.4, "all methods": {"on_each_member's_sign": {"agree": 2, "disagree": 0}, "on_each_pair's_order": {"agree": 1, "disagree": 0}}, "PBEsol against r²SCAN+rVV10": {"on_each_member's_sign": {"agree": 2, "disagree": 0}, "on_each_pair's_order": {"agree": 1, "disagree": 0}, "mean_difference": -2.65, "mean_absolute_difference_as_percent_of_the_mean_size": 10.8, "mean_absolute_difference_in_changes_between_members_as_percent_of_their_mean_size": 20.3}, "LDA against r²SCAN+rVV10": {"on_each_member's_sign": {"agree": 2, "disagree": 0}, "on_each_pair's_order": {"agree": 1, "disagree": 0}, "mean_difference": 0.0, "mean_absolute_difference_as_percent_of_the_mean_size": 5.7, "mean_absolute_difference_in_changes_between_members_as_percent_of_their_mean_size": 37.8}}}, {"quantity": "the permittivity between fields of ±1 MV/cm along the most polarisable axis", "methods_and_checks": ["DFT in VASP at 0 K, in small ordered cells, from structures that the learned potential PET-MAD proposed. Each functional has its own relaxations. For such cells it has no check against measurements. A doped cell is one arrangement in one shape of cell, either of which can decide the sign of a change."], "members": [{"member": "Ba", "r²SCAN+rVV10": 47.6, "PBEsol": 56.9, "LDA": 50.8}, {"member": "Sr", "r²SCAN+rVV10": 38.4, "PBEsol": 43.0, "LDA": 38.1}], "agreement": {"margin": 1.4, "all methods": {"on_each_member's_sign": {"agree": 2, "disagree": 0}, "on_each_pair's_order": {"agree": 1, "disagree": 0}}, "PBEsol against r²SCAN+rVV10": {"on_each_member's_sign": {"agree": 2, "disagree": 0}, "on_each_pair's_order": {"agree": 1, "disagree": 0}, "mean_difference": 6.95, "mean_absolute_difference_as_percent_of_the_mean_size": 16.2, "mean_absolute_difference_in_changes_between_members_as_percent_of_their_mean_size": 51.1}, "LDA against r²SCAN+rVV10": {"on_each_member's_sign": {"agree": 2, "disagree": 0}, "on_each_pair's_order": {"agree": 1, "disagree": 0}, "mean_difference": 1.45, "mean_absolute_difference_as_percent_of_the_mean_size": 4.1, "mean_absolute_difference_in_changes_between_members_as_percent_of_their_mean_size": 38.0}}}, {"quantity": "the gap, in eV", "methods_and_checks": ["DFT in VASP at 0 K, in small ordered cells, from structures that the learned potential PET-MAD proposed. Each functional has its own relaxations, but for the hybrids and any G₀W₀, which are on the r²SCAN+rVV10 structures. Of the checks against measurements that bear on such cells, HSE06 passed 1 and missed none, as the members' records say. A doped cell is one arrangement in one shape of cell, either of which can decide the sign of a change."], "members": [{"member": "Ba", "r²SCAN+rVV10": 2.78, "PBEsol": 2.53, "LDA": 2.55, "HSE06": 4.51, "dielectric-dependent hybrid": 4.71}, {"member": "Sr", "r²SCAN+rVV10": 2.84, "PBEsol": 2.58, "LDA": 2.61, "HSE06": 4.6, "dielectric-dependent hybrid": 4.91}], "agreement": {"margin": 0.02, "all methods": {"on_each_member's_sign": {"agree": 2, "disagree": 0}, "on_each_pair's_order": {"agree": 1, "disagree": 0}}, "PBEsol against r²SCAN+rVV10": {"on_each_member's_sign": {"agree": 2, "disagree": 0}, "on_each_pair's_order": {"agree": 1, "disagree": 0}, "mean_difference": -0.255, "mean_absolute_difference_as_percent_of_the_mean_size": 9.1, "mean_absolute_difference_in_changes_between_members_as_percent_of_their_mean_size": 16.7}, "LDA against r²SCAN+rVV10": {"on_each_member's_sign": {"agree": 2, "disagree": 0}, "on_each_pair's_order": {"agree": 1, "disagree": 0}, "mean_difference": -0.23, "mean_absolute_difference_as_percent_of_the_mean_size": 8.2, "mean_absolute_difference_in_changes_between_members_as_percent_of_their_mean_size": 0.0}, "HSE06 against r²SCAN+rVV10": {"on_each_member's_sign": {"agree": 2, "disagree": 0}, "on_each_pair's_order": {"agree": 1, "disagree": 0}, "mean_difference": 1.74, "mean_absolute_difference_as_percent_of_the_mean_size": 62.1, "mean_absolute_difference_in_changes_between_members_as_percent_of_their_mean_size": 50.0}, "dielectric-dependent hybrid against r²SCAN+rVV10": {"on_each_member's_sign": {"agree": 2, "disagree": 0}, "on_each_pair's_order": {"agree": 1, "disagree": 0}, "mean_difference": 2.0, "mean_absolute_difference_as_percent_of_the_mean_size": 71.2, "mean_absolute_difference_in_changes_between_members_as_percent_of_their_mean_size": 233.3}}}]}